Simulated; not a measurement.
{"material": "amorphous SiO₂/largely crystalline HfO₂ with an oxide layer of 75% Y and 25% B", "family": "dipole layers between amorphous silica and largely crystalline hafnia", "design": {"dopant": "Y", "codopant": "B", "share": 25}, "added_cations_1e14_per_cm2": {"B": 1.81, "Y": 5.44}, "method": "Learned potentials made this structure. NEP89 quenched the two films, and PET-MAD relaxed them, and then, with every mass set to 25 u, melted the middle of the stack at 5000 K, held it at 3200 K for 4.5 ps, cooled it to 1400 K in 9 ps and then to 100 K, and relaxed it. r²SCAN at 500 eV (PAW, Γ point, dipole correction) then relaxed it for up to 12 steps, towards 0.12 eV/Å. Atoms tagged 0 stayed where the potentials put them, and those tagged 2 moved as one body. The undoped stacks' and crystalline oxides' values were calculated beforehand in the DFT code, with the same PAW files. A threshold shift is the vacuum step of a blank, which is the same stack with a layer of HfO₂, less this stack's.", "check_against_measurements": "This method missed its check: for six elements, differences between mean shifts were 0.32 V off, where 0.25 was allowed and predicting no change gives 0.44. That supports a large change's direction, and not its size. The other quantities are unchecked. No measured shift was compared for B. Measured with Y alone, in other stacks: −0.14 V for 0.1 nm of its oxide, and −0.22 V for 0.7 nm (Zheng et al., IEEE Transactions on Electron Devices, 2022).", "limits": "There is no silicon channel, gate metal or fixed charge, and the layer was put at the interface by hand. The potentials have no explicit long-range electrostatics. PET-MAD's energies favour large dipoles more than r²SCAN's do, so it probably exaggerates differences between layers. The slab's free faces can set its gap. The melt's height is fixed by an assumed volume for each oxide, which the added thickness mostly repeats.", "note": "This is one small glass. Its step scatters from glass to glass by 0.6 to 1.2 V, depending on the layer, so only the mean of many is a prediction. A state's shares are as the DFT code divides it among the atoms, and another division would give other shares.", "zero_of_the_shifts": "The blank only adds HfO₂ to HfO₂, which should shift nothing, yet its vacuum step lies 0.26 ± 0.05 V from that of the stack with no layer, for an unknown cause. So the zero of these shifts is unsure by about that much, and those from the blank were mostly more negative than the measured ones.", "threshold_shift_of_all_cells_V": {"mean": -0.289, "standard_error": 0.069, "cells": 127, "mean_from_the_stack_with_no_layer": -0.021}, "r2SCAN": {"vacuum_step_hafnia_less_silica_eV": -1.773, "slab_gap_eV": 4.183, "highest_filled_state_shares": {"Si": 0.0, "O": 0.95, "Hf": 0.05, "Y": 0.0, "B": 0.0}, "lowest_empty_state_shares": {"Si": 0.0, "O": 0.39, "Hf": 0.58, "Y": 0.0, "B": 0.03}, "threshold_shift_V": 0.921, "largest_force_left_eV_per_angstrom": 0.606, "dopants": {"B": {"effective_coordination_number": 2.98, "oxygen_bond_angstrom": 1.375, "share_of_its_oxygens_on_Si": 0.0, "share_of_its_oxygens_on_Hf": 0.83}, "Y": {"effective_coordination_number": 4.71, "oxygen_bond_angstrom": 2.238, "share_of_its_oxygens_on_Si": 0.52, "share_of_its_oxygens_on_Hf": 0.43}}, "Si_O_Si_bridges": 40, "oxygens_on_one_Si": 16, "O_O_bonds": 0}, "structure_from_the_learned_potentials": {"cell_angstrom": [10.5, 10.5, 29.0], "elements": "Si O Si O O O O O O Si O O O O Si Si O Si O Si O O O O Si O Si Si O O Si O O Si Si Si O O O Si O Si O O O Si Si Si Si O O O O O O O O O O O Si Si O O Si O O Si O O O O O O O Hf Hf O O Hf O O O Hf O O Hf O Hf O O Hf O Hf O O Hf Hf O O Hf O O Hf O O O O Hf Hf Hf O O O O O Hf O Hf O O O O O O O O Hf Hf O O O Hf Hf Hf O O O O O O Hf Hf O O Y Y O Y O B Y B O O O O O Y O O O Y O", "tags": "00010100001101010001111001111001111101100101001000011001000111011110001111212111112121212121211111221211212122221112212222211211122122121222122211111111111111111111", "positions_angstrom": [[9.522, 5.212, 6.408], [1.116, 10.161, 7.619], [8.882, 2.516, 6.401], [4.258, 8.392, 9.942], [2.77, 6.05, 5.576], [7.952, 1.966, 13.04], [8.828, 3.955, 5.624], [6.67, 3.954, 8.974], [2.35, 8.626, 5.694], [1.227, 9.735, 6.029], [9.652, 9.957, 14.709], [7.706, 6.009, 11.397], [7.623, 1.512, 6.134], [5.202, 5.223, 12.316], [9.323, 7.994, 6.348], [3.338, 4.471, 9.183], [2.025, 3.406, 5.313], [4.542, 7.228, 8.859], [2.175, 1.933, 7.364], [1.164, 0.631, 17.237], [8.301, 0.893, 10.681], [0.707, 1.649, 9.549], [7.838, 8.075, 15.731], [5.944, 7.46, 8.04], [6.15, 8.318, 6.66], [2.883, 9.413, 11.809], [8.188, 9.239, 14.629], [0.02, 8.073, 9.363], [2.829, 0.124, 9.403], [8.635, 5.38, 7.776], [1.447, 2.0, 5.907], [7.413, 8.98, 10.397], [6.16, 2.28, 10.945], [6.915, 9.016, 11.931], [9.284, 5.673, 11.138], [2.842, 9.206, 10.212], [1.71, 0.561, 5.186], [4.228, 3.13, 9.446], [5.894, 7.75, 12.268], [3.375, 7.465, 6.144], [9.518, 6.581, 5.566], [7.175, 1.347, 11.799], [7.717, 8.217, 6.24], [3.035, 3.71, 13.494], [3.365, 7.484, 7.769], [2.111, 4.739, 6.29], [4.054, 4.967, 13.48], [8.258, 4.146, 8.751], [6.875, 0.624, 7.3], [3.033, 4.495, 7.585], [9.944, 7.774, 7.854], [6.261, 10.486, 12.196], [10.224, 5.09, 12.307], [5.924, 9.937, 6.753], [8.842, 2.826, 7.999], [1.593, 8.238, 9.71], [4.935, 7.755, 5.689], [0.576, 4.932, 6.788], [10.242, 9.147, 5.66], [9.942, 6.874, 10.309], [8.414, 10.104, 9.706], [5.753, 2.68, 9.419], [5.98, 1.523, 8.293], [9.874, 9.48, 9.83], [6.524, 6.162, 12.478], [9.144, 4.314, 10.138], [8.07, 8.815, 13.06], [1.67, 0.915, 8.516], [10.326, 1.927, 6.03], [8.086, 10.448, 8.146], [2.066, 4.388, 10.142], [4.338, 5.755, 9.477], [4.648, 10.477, 16.514], [4.745, 9.157, 19.642], [1.357, 4.807, 23.81], [0.058, 7.79, 19.633], [8.362, 6.252, 22.279], [4.728, 6.431, 20.168], [8.188, 1.098, 20.172], [1.698, 5.366, 18.305], [10.311, 1.102, 17.974], [10.344, 6.406, 18.032], [6.605, 2.416, 21.804], [9.967, 2.182, 19.562], [1.35, 2.364, 23.747], [4.933, 4.966, 14.87], [3.105, 3.659, 23.386], [1.39, 6.355, 20.201], [6.607, 3.666, 23.39], [8.068, 6.313, 19.851], [4.86, 10.058, 23.806], [3.165, 2.074, 19.57], [10.104, 7.659, 21.788], [3.231, 7.916, 19.72], [3.049, 3.877, 18.791], [6.808, 0.075, 18.214], [6.237, 9.374, 16.604], [6.567, 9.632, 19.908], [6.61, 10.386, 21.993], [8.362, 10.064, 23.804], [6.625, 2.122, 19.077], [3.11, 5.13, 21.994], [6.758, 7.85, 18.548], [6.103, 5.658, 18.98], [10.106, 10.385, 21.982], [7.584, 5.566, 17.182], [3.104, 2.409, 21.798], [0.184, 3.907, 18.809], [4.86, 1.001, 22.284], [10.11, 8.913, 23.372], [1.357, 0.998, 22.271], [10.098, 2.413, 21.792], [5.109, 5.672, 17.299], [1.041, 1.153, 15.661], [8.319, 3.061, 18.365], [8.358, 2.371, 23.756], [4.86, 6.249, 22.283], [5.003, 1.183, 20.138], [3.111, 8.912, 23.376], [6.62, 7.664, 21.797], [3.113, 7.658, 21.794], [3.112, 10.382, 21.986], [4.854, 4.81, 23.814], [5.228, 7.966, 15.458], [1.497, 8.994, 19.82], [1.359, 7.616, 23.742], [1.079, 9.493, 17.152], [0.869, 9.037, 15.263], [6.353, 6.31, 15.701], [8.369, 7.62, 23.754], [6.609, 5.137, 22.0], [5.848, 3.837, 19.495], [8.358, 1.005, 22.278], [1.359, 6.244, 22.275], [9.298, 4.619, 17.392], [4.852, 2.367, 23.76], [1.911, 4.779, 16.37], [4.865, 7.617, 23.752], [8.359, 4.814, 23.811], [10.108, 5.131, 21.99], [1.337, 1.512, 20.2], [6.615, 8.914, 23.382], [10.105, 3.66, 23.382], [1.36, 10.058, 23.797], [9.744, 3.946, 15.581], [9.558, 1.93, 14.52], [0.988, 5.197, 14.302], [7.158, 10.395, 15.167], [3.813, 8.299, 13.408], [7.174, 6.027, 13.922], [4.574, 1.317, 16.541], [3.938, 3.961, 16.601], [7.883, 7.545, 19.3], [5.159, 2.146, 17.52], [8.616, 8.647, 19.663], [2.506, 9.701, 14.408], [0.645, 2.286, 13.116], [2.536, 1.183, 17.895], [2.487, 1.465, 14.006], [0.63, 7.199, 14.833], [3.051, 6.269, 13.508], [2.774, 7.003, 18.07], [0.561, 3.166, 10.99], [3.971, 2.005, 15.518]]}, "structure_after_r2SCAN": {"cell_angstrom": [10.5, 10.5, 29.0], "elements": "Si O Si O O O O O O Si O O O O Si Si O Si O Si O O O O Si O Si Si O O Si O O Si Si Si O O O Si O Si O O O Si Si Si Si O O O O O O O O O O O Si Si O O Si O O Si O O O O O O O Hf Hf O O Hf O O O Hf O O Hf O Hf O O Hf O Hf O O Hf Hf O O Hf O O Hf O O O O Hf Hf Hf O O O O O Hf O Hf O O O O O O O O Hf Hf O O O Hf Hf Hf O O O O O O Hf Hf O O Y Y O Y O B Y B O O O O O Y O O O Y O", "tags": "00010100001101010001111001111001111101100101001000011001000111011110001111212111112121212121211111221211212122221112212222211211122122121222122211111111111111111111", "positions_angstrom": [[9.522, 5.212, 6.408], [1.116, 10.161, 7.619], [8.882, 2.516, 6.401], [4.216, 8.38, 9.983], [2.77, 6.05, 5.576], [7.864, 1.955, 13.003], [8.828, 3.955, 5.624], [6.67, 3.954, 8.974], [2.35, 8.626, 5.694], [1.227, 9.735, 6.029], [9.855, 9.613, 14.463], [7.69, 5.998, 11.175], [7.623, 1.512, 6.134], [5.173, 5.13, 12.015], [9.323, 7.994, 6.348], [3.342, 4.482, 9.171], [2.025, 3.406, 5.313], [4.542, 7.228, 8.859], [2.175, 1.933, 7.364], [0.942, 0.627, 17.034], [8.264, 0.864, 10.67], [0.719, 1.607, 9.577], [7.772, 7.998, 15.458], [5.944, 7.46, 8.04], [6.15, 8.318, 6.66], [2.883, 9.717, 11.781], [8.33, 9.1, 14.389], [0.034, 8.105, 9.356], [2.906, 0.168, 9.32], [8.635, 5.38, 7.776], [1.447, 2.0, 5.907], [7.362, 8.958, 10.262], [6.098, 2.229, 10.925], [6.88, 8.946, 11.792], [9.279, 5.668, 11.03], [2.855, 9.306, 10.198], [1.71, 0.561, 5.186], [4.215, 3.135, 9.433], [5.878, 7.663, 12.086], [3.375, 7.465, 6.144], [9.518, 6.581, 5.566], [7.122, 1.299, 11.766], [7.717, 8.217, 6.24], [2.85, 3.759, 13.084], [3.365, 7.484, 7.769], [2.111, 4.739, 6.29], [3.932, 4.959, 13.1], [8.258, 4.146, 8.751], [6.875, 0.624, 7.3], [3.033, 4.495, 7.585], [9.944, 7.774, 7.854], [6.244, 10.405, 12.142], [10.162, 5.05, 12.208], [5.924, 9.937, 6.753], [8.842, 2.826, 7.999], [1.597, 8.33, 9.75], [4.935, 7.755, 5.689], [0.576, 4.932, 6.788], [10.242, 9.147, 5.66], [9.998, 6.873, 10.273], [8.403, 10.094, 9.685], [5.738, 2.681, 9.406], [5.98, 1.523, 8.293], [9.863, 9.486, 9.848], [6.481, 6.072, 12.232], [9.188, 4.289, 10.082], [8.095, 8.712, 12.835], [1.67, 0.915, 8.516], [10.326, 1.927, 6.03], [8.086, 10.448, 8.146], [2.054, 4.437, 10.102], [4.351, 5.757, 9.458], [4.726, 10.59, 15.866], [4.658, 9.378, 19.195], [1.191, 5.118, 23.357], [0.061, 8.232, 18.931], [8.196, 6.563, 21.827], [4.52, 6.661, 19.703], [8.017, 1.314, 19.733], [1.551, 5.589, 17.917], [10.138, 1.425, 17.545], [10.204, 6.598, 17.498], [6.439, 2.728, 21.351], [9.786, 2.48, 19.164], [1.185, 2.675, 23.295], [4.77, 4.996, 14.529], [2.94, 3.971, 22.934], [1.254, 6.691, 19.715], [6.441, 3.978, 22.938], [7.868, 6.51, 19.449], [4.694, 10.369, 23.354], [2.995, 2.216, 19.16], [9.938, 7.97, 21.336], [3.104, 8.19, 19.268], [2.84, 4.002, 18.381], [6.678, 0.247, 17.807], [6.281, 9.466, 16.246], [6.481, 9.813, 19.525], [6.444, 10.698, 21.541], [8.197, 10.375, 23.352], [6.461, 2.296, 18.605], [2.944, 5.442, 21.542], [6.631, 8.036, 18.082], [5.928, 5.823, 18.591], [9.941, 10.697, 21.53], [7.36, 5.615, 16.85], [2.939, 2.72, 21.346], [0.024, 4.197, 18.431], [4.694, 1.312, 21.832], [9.944, 9.224, 22.92], [1.192, 1.309, 21.819], [9.933, 2.724, 21.34], [4.85, 5.886, 16.946], [0.965, 0.899, 15.427], [8.161, 3.3, 18.012], [8.192, 2.682, 23.303], [4.694, 6.56, 21.83], [4.861, 1.414, 19.698], [2.946, 9.223, 22.924], [6.454, 7.976, 21.345], [2.948, 7.969, 21.341], [2.946, 10.694, 21.533], [4.688, 5.121, 23.362], [5.209, 8.08, 15.067], [1.473, 9.339, 19.587], [1.194, 7.927, 23.289], [0.489, 9.504, 17.225], [0.864, 8.64, 15.334], [6.184, 6.351, 15.366], [8.204, 7.932, 23.302], [6.443, 5.448, 21.548], [5.592, 3.989, 18.965], [8.192, 1.316, 21.825], [1.193, 6.555, 21.823], [9.161, 4.815, 16.978], [4.687, 2.678, 23.308], [1.848, 4.914, 16.055], [4.699, 7.928, 23.3], [8.193, 5.126, 23.359], [9.943, 5.442, 21.538], [1.138, 1.79, 19.77], [6.449, 9.225, 22.93], [9.94, 3.972, 22.93], [1.195, 10.369, 23.344], [9.675, 3.896, 15.314], [9.468, 1.807, 14.453], [0.953, 5.018, 14.01], [7.502, 10.416, 14.962], [3.811, 8.281, 13.199], [7.114, 5.899, 13.679], [4.485, 1.411, 16.016], [3.807, 4.036, 16.258], [7.766, 7.714, 18.832], [5.05, 2.231, 17.013], [8.527, 8.817, 19.141], [2.389, 9.366, 14.377], [0.555, 2.152, 13.014], [2.381, 1.057, 17.637], [2.329, 1.08, 13.674], [0.447, 6.961, 14.612], [3.0, 6.307, 13.118], [2.332, 7.471, 17.558], [0.604, 3.167, 10.967], [3.679, 2.068, 15.123]]}, "run_times": ["melt and quench of 2 cells with the learned potential PET-MAD, 64 runs (164 atoms): 1,966 to 5,581 s each on 4 vCPUs (AMD EPYC, Intel Xeon).", "r²SCAN relaxation, 127 runs (164 atoms): 121 to 955 s each on 16 vCPUs (AMD EPYC, Intel Xeon).", "HSE06 single point, 4 runs (164 atoms): 541 to 671 s each on 16 vCPUs (AMD EPYC)."]}